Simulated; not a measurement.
{"formula": "SiO2", "space_group": "Cmc2_1", "property": "band gap under pressure", "method": {"name": "r²SCAN, from cells of slightly less and more volume with the shape and atoms relaxed, at 0 K", "program": "dft", "known_error": "In our tests of r²SCAN on nine mostly stiff crystals without moments, the gap's dE/d ln V was on average 1.0 eV from the measured one and its dE/dP 7 meV per GPa, though a soft crystal's error per GPa can be many times that."}, "notes": ["The remaining notes are on the crystal's structure and ground state.", "The gap in r²SCAN is typically 20 to 30% too narrow, by our tests."], "caution": "Some of these results are doubtful; see the notes after them.", "values": {"gap_slope_with_pressure_meV_per_GPa": 94.5, "gap_slope_with_log_volume_eV": -2.43, "least_direct_gap_slope_with_log_volume_eV": -2.58, "hydrostatic_bulk_modulus_GPa": 25.7}, "measured": ["Measured on SiO2 (amorphous): bulk modulus 36 GPa (adiabatic).", "Measured on SiO2 (amorphous, fused silica): bulk modulus 36.6 GPa.", "Measured on SiO2 (amorphous, fused quartz): bulk modulus 36.9 GPa (293 K)."], "structure": {"cell": {"a": 14.031, "b": 17.374, "c": 5.054}, "sites": [["Si", "4a", 0, 0.1218, 0], ["Si", "4a", 0, 0.2262, 0.5], ["Si", "8b", 0.2043, 0.0487, 0.0664], ["Si", "8b", 0.2061, 0.2887, 0.5673], ["O", "4a", 0, 0.1535, 0.6996], ["O", "4a", 0, 0.1945, 0.1996], ["O", "8b", 0.0925, 0.279, 0.5477], ["O", "8b", 0.0924, 0.0692, 0.0478], ["O", "8b", 0.2288, 0.0193, 0.3607], ["O", "8b", 0.2322, 0.3767, 0.4992], ["O", "8b", 0.2414, 0.2688, 0.8633]], "relaxed_in": "r²SCAN", "starting_structure": "a calculated one from the Materials Project"}, "ground_state": {"method": "r²SCAN", "program": "dft", "energy_above_hull_meV_per_atom": 13, "band_gap_eV": 6.48, "magnetic_order": "none"}, "notes_on_the_results": {"notes": ["With 2% less and more volume (steps of 0.02 in ln V), and the shape and atoms relaxed, the pressure changes by +0.53 and −0.50 GPa, which is a bulk modulus of 25.7 GPa. Each 1% of volume changes a by 0.12%, b by 0.39% and c by 0.49%.", "The r²SCAN gap changes by +48 meV when squeezed and by −49 meV when stretched, so dE/d ln V is −2.43 eV and dE/dP is 94.5 meV per GPa.", "The least direct gap changes by +49 meV when squeezed and by −54 meV when stretched, so its dE/d ln V is −2.58 eV and its dE/dP is 100.4 meV per GPa.", "Its elastic constants didn't settle whether the structure is mechanically stable, and these results are for it with its symmetry kept.", "The remaining notes are on the crystal's structure and ground state.", "The crystal lies 13 meV per atom above another structure of this formula, a measured one (COD 9005017) in space group P3_221."]}, "run_times": {"this_property": ["r²SCAN relaxation in a fixed cell, 6 runs (36 atoms, 72 k-points): from 36 s (3 steps) to 64 s (5 steps) on 16 vCPUs (AMD EPYC), summing to 5.0 min.", "r²SCAN single point with band energies, 3 runs (36 atoms, 16 k-points, bands at 33 k-points): 19 to 35 s each on 16 vCPUs (AMD EPYC), summing to 78 s.", "Together these used 1.7 vCPU-hours."]}}